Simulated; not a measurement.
{"material": "amorphous SiO₂/largely crystalline HfO₂ with an oxide layer of 75% Ta and 25% Li", "family": "dipole layers between amorphous silica and largely crystalline hafnia", "design": {"dopant": "Li", "codopant": "Ta", "share": 75}, "added_cations_1e14_per_cm2": {"Li": 1.81, "Ta": 5.44}, "method": "Learned potentials made this structure. NEP89 quenched the two films, and PET-MAD relaxed them, and then, with every mass set to 25 u, melted the middle of the stack at 5000 K, held it at 3200 K for 4.5 ps, cooled it to 1400 K in 9 ps and then to 100 K, and relaxed it. r²SCAN at 500 eV (PAW, Γ point, dipole correction) then relaxed it for up to 12 steps, towards 0.12 eV/Å. Atoms tagged 0 stayed where the potentials put them, and those tagged 2 moved as one body. The undoped stacks' and crystalline oxides' values were calculated beforehand in the DFT code, with the same PAW files. A threshold shift is the vacuum step of a blank, which is the same stack with a layer of HfO₂, less this stack's.", "check_against_measurements": "This method missed its check: for six elements, differences between mean shifts were 0.32 V off, where 0.25 was allowed and predicting no change gives 0.44. That supports a large change's direction, and not its size. The other quantities are unchecked. No measured shift was compared for Li.", "limits": "There is no silicon channel, gate metal or fixed charge, and the layer was put at the interface by hand. The potentials have no explicit long-range electrostatics. PET-MAD's energies favour large dipoles more than r²SCAN's do, so it probably exaggerates differences between layers. The slab's free faces can set its gap. The melt's height is fixed by an assumed volume for each oxide, which the added thickness mostly repeats.", "note": "This is one small glass. Its step scatters from glass to glass by 0.6 to 1.2 V, depending on the layer, so only the mean of many is a prediction. A state's shares are as the DFT code divides it among the atoms, and another division would give other shares.", "zero_of_the_shifts": "The blank only adds HfO₂ to HfO₂, which should shift nothing, yet its vacuum step lies 0.26 ± 0.05 V from that of the stack with no layer, for an unknown cause. So the zero of these shifts is unsure by about that much, and those from the blank were mostly more negative than the measured ones.", "threshold_shift_of_all_cells_V": {"mean": -0.517, "standard_error": 0.08, "cells": 126, "mean_from_the_stack_with_no_layer": -0.257}, "r2SCAN": {"vacuum_step_hafnia_less_silica_eV": -1.069, "slab_gap_eV": 3.907, "highest_filled_state_shares": {"O": 0.95, "Si": 0.0, "Hf": 0.04, "Ta": 0.01, "Li": 0.0}, "lowest_empty_state_shares": {"O": 0.41, "Si": 0.0, "Hf": 0.47, "Ta": 0.12, "Li": 0.0}, "threshold_shift_V": -0.313, "largest_force_left_eV_per_angstrom": 0.108, "dopants": {"Li": {"effective_coordination_number": 3.15, "oxygen_bond_angstrom": 1.94, "share_of_its_oxygens_on_Si": 0.33, "share_of_its_oxygens_on_Hf": 0.5}, "Ta": {"effective_coordination_number": 5.36, "oxygen_bond_angstrom": 1.968, "share_of_its_oxygens_on_Si": 0.2, "share_of_its_oxygens_on_Hf": 0.77}}, "Si_O_Si_bridges": 44, "oxygens_on_one_Si": 8, "O_O_bonds": 0}, "structure_from_the_learned_potentials": {"cell_angstrom": [10.5, 10.5, 29.0], "elements": "O O O O O O O O Si O Si O O O Si O Si O O Si O Si O O Si Si Si O O O Si O O O Si O Si O O O Si O O O O O O O O Si Si Si Si O Si O O O O Si O O Si O Si O Si O O O Si Si Hf O O Hf Hf O O O O Hf O O O O O Hf O Hf O O O O Hf O O Hf O Hf O Hf O O O O O O Hf O O O O Hf Hf Hf O Hf O O Hf O O O Hf O Hf O O O Hf Hf O O Hf O Hf O O O Hf O Hf O O O O Ta Ta O O Ta O O O O O O Li Ta O Ta O O Li O O Ta", "tags": "001010101101101100101000000111100101010101101000101000101111001110101011212122221212212111121121211212122211222212112122112122122122112111121211111111111111111111111111", "positions_angstrom": [[5.346, 7.885, 5.451], [6.791, 5.822, 5.851], [5.766, 0.328, 9.828], [0.037, 2.566, 6.667], [6.24, 6.786, 11.798], [3.437, 4.273, 8.086], [8.371, 5.525, 12.365], [1.665, 0.792, 5.698], [2.943, 9.328, 12.435], [7.195, 2.385, 10.131], [1.586, 2.216, 6.461], [7.368, 5.204, 9.901], [8.372, 8.553, 11.63], [2.336, 8.826, 7.197], [7.267, 0.872, 9.461], [1.669, 3.429, 9.831], [7.77, 0.373, 6.299], [4.191, 5.452, 5.827], [6.097, 4.177, 11.865], [1.474, 7.513, 7.673], [5.512, 1.691, 12.024], [8.383, 5.905, 6.121], [7.542, 0.557, 7.895], [5.347, 9.317, 7.647], [9.937, 8.491, 5.911], [5.214, 8.133, 8.762], [2.143, 9.734, 5.836], [10.352, 10.486, 12.214], [6.056, 9.231, 12.485], [3.917, 7.754, 9.788], [8.841, 10.13, 11.783], [5.153, 6.782, 7.846], [8.458, 3.424, 7.986], [7.862, 5.271, 17.518], [2.932, 2.97, 8.9], [3.675, 10.412, 11.438], [5.375, 6.476, 6.249], [7.373, 9.118, 14.963], [8.534, 5.994, 7.746], [2.052, 8.326, 11.544], [9.028, 3.075, 6.488], [8.087, 2.756, 12.611], [9.99, 4.907, 9.644], [8.937, 9.77, 6.0], [1.98, 5.753, 10.9], [9.098, 7.178, 5.374], [3.725, 9.862, 5.395], [1.899, 6.135, 6.894], [8.48, 0.215, 10.316], [8.52, 4.809, 8.856], [6.774, 8.264, 11.398], [2.922, 4.879, 6.655], [5.168, 9.394, 6.018], [10.449, 7.977, 7.365], [6.738, 10.024, 13.761], [0.84, 8.941, 5.132], [6.446, 8.339, 9.802], [2.088, 10.269, 13.462], [7.95, 0.272, 12.99], [0.498, 0.111, 13.729], [6.382, 10.398, 5.585], [2.355, 1.893, 7.847], [2.456, 7.26, 10.408], [3.95, 2.187, 9.898], [6.745, 2.695, 11.685], [8.192, 1.866, 5.791], [4.654, 1.017, 10.795], [2.261, 3.598, 5.863], [1.402, 7.424, 9.232], [8.988, 4.465, 5.636], [0.817, 4.59, 10.571], [7.007, 5.431, 11.456], [3.919, 2.465, 23.443], [6.597, 7.547, 20.268], [2.63, 4.218, 23.813], [4.402, 7.177, 14.875], [1.254, 4.217, 22.343], [0.132, 9.467, 22.047], [7.912, 5.96, 21.853], [7.906, 9.462, 21.852], [0.424, 1.569, 14.472], [3.916, 9.465, 23.444], [6.269, 6.787, 15.282], [5.385, 5.966, 22.046], [5.07, 7.715, 23.864], [6.287, 4.567, 20.112], [2.658, 9.465, 21.861], [5.622, 2.605, 18.891], [4.63, 8.809, 16.125], [9.043, 1.563, 17.894], [0.549, 0.954, 17.62], [7.876, 7.714, 23.805], [7.57, 8.861, 17.582], [1.397, 0.886, 20.162], [1.253, 7.718, 22.345], [7.913, 4.338, 14.99], [2.625, 0.715, 23.815], [4.478, 5.803, 19.943], [9.378, 10.426, 19.318], [3.922, 5.965, 23.441], [0.368, 5.63, 17.525], [6.505, 4.217, 22.338], [6.337, 0.244, 20.211], [10.316, 7.718, 23.868], [5.072, 4.216, 23.866], [2.628, 7.718, 23.817], [3.982, 1.286, 19.522], [7.563, 2.492, 18.764], [9.164, 9.465, 23.436], [2.662, 5.969, 21.86], [0.134, 2.468, 22.047], [5.38, 9.468, 22.048], [2.339, 2.952, 17.943], [9.166, 2.466, 23.437], [9.125, 8.79, 16.076], [3.218, 4.774, 16.887], [5.068, 0.717, 23.868], [4.448, 9.833, 20.077], [7.875, 0.718, 23.801], [10.315, 0.716, 23.865], [6.353, 5.034, 16.096], [5.094, 3.767, 17.332], [7.878, 4.219, 23.814], [3.976, 7.811, 20.021], [6.498, 0.717, 22.336], [7.908, 2.474, 21.853], [7.798, 9.092, 19.609], [0.137, 5.968, 22.052], [10.319, 4.215, 23.867], [2.676, 9.594, 18.526], [1.251, 0.717, 22.343], [9.166, 5.964, 23.439], [9.054, 7.486, 19.459], [5.11, 6.284, 18.059], [6.5, 7.717, 22.335], [1.029, 8.008, 20.059], [0.596, 6.001, 19.444], [3.806, 8.36, 13.389], [4.436, 5.093, 15.244], [2.66, 2.463, 21.861], [7.875, 5.826, 19.566], [5.382, 2.468, 22.048], [3.756, 7.866, 17.885], [1.371, 4.141, 20.242], [2.965, 6.832, 16.289], [9.22, 6.879, 15.802], [9.503, 4.871, 19.785], [1.292, 2.122, 16.16], [9.228, 4.157, 13.273], [3.986, 3.772, 19.879], [2.735, 1.053, 15.967], [2.411, 2.578, 19.774], [2.002, 3.812, 15.682], [10.288, 9.527, 14.667], [5.279, 9.269, 18.37], [0.158, 4.078, 11.992], [10.371, 4.764, 14.627], [2.692, 5.932, 18.729], [3.768, 0.233, 14.723], [0.757, 9.667, 18.997], [5.691, 0.314, 14.714], [9.518, 5.075, 16.338], [8.105, 0.498, 16.576], [5.543, 1.092, 17.362], [3.534, 0.682, 17.579], [9.873, 3.113, 16.814], [0.15, 8.827, 17.491], [6.218, 10.036, 16.632]]}, "structure_after_r2SCAN": {"cell_angstrom": [10.5, 10.5, 29.0], "elements": "O O O O O O O O Si O Si O O O Si O Si O O Si O Si O O Si Si Si O O O Si O O O Si O Si O O O Si O O O O O O O O Si Si Si Si O Si O O O O Si O O Si O Si O Si O O O Si Si Hf O O Hf Hf O O O O Hf O O O O O Hf O Hf O O O O Hf O O Hf O Hf O Hf O O O O O O Hf O O O O Hf Hf Hf O Hf O O Hf O O O Hf O Hf O O O Hf Hf O O Hf O Hf O O O Hf O Hf O O O O Ta Ta O O Ta O O O O O O Li Ta O Ta O O Li O O Ta", "tags": "001010101101101100101000000111100101010101101000101000101111001110101011212122221212212111121121211212122211222212112122112122122122112111121211111111111111111111111111", "positions_angstrom": [[5.346, 7.885, 5.451], [6.791, 5.822, 5.851], [5.84, 0.322, 9.815], [0.037, 2.566, 6.667], [6.375, 6.827, 11.811], [3.437, 4.273, 8.086], [8.453, 5.456, 12.329], [1.665, 0.792, 5.698], [3.08, 9.268, 12.315], [7.184, 2.413, 10.114], [1.586, 2.216, 6.461], [7.379, 5.214, 9.898], [8.529, 8.555, 11.462], [2.336, 8.826, 7.197], [7.316, 0.907, 9.45], [1.666, 3.389, 9.809], [7.77, 0.373, 6.299], [4.191, 5.452, 5.827], [6.103, 4.21, 11.852], [1.474, 7.513, 7.673], [5.492, 1.697, 11.988], [8.383, 5.905, 6.121], [7.542, 0.557, 7.895], [5.347, 9.317, 7.647], [9.937, 8.491, 5.911], [5.214, 8.133, 8.762], [2.143, 9.734, 5.836], [10.562, 10.454, 12.034], [6.244, 9.314, 12.347], [3.935, 7.734, 9.789], [9.031, 10.123, 11.646], [5.153, 6.782, 7.846], [8.458, 3.424, 7.986], [8.142, 5.27, 17.36], [2.932, 2.97, 8.9], [3.718, 10.348, 11.259], [5.375, 6.476, 6.249], [7.589, 9.054, 14.795], [8.534, 5.994, 7.746], [2.087, 8.251, 11.558], [9.028, 3.075, 6.488], [8.045, 2.717, 12.589], [10.001, 4.902, 9.613], [8.937, 9.77, 6.0], [1.99, 5.705, 10.845], [9.098, 7.178, 5.374], [3.725, 9.862, 5.395], [1.899, 6.135, 6.894], [8.589, 0.288, 10.24], [8.52, 4.809, 8.856], [6.92, 8.273, 11.308], [2.922, 4.879, 6.655], [5.168, 9.394, 6.018], [10.449, 7.977, 7.365], [6.975, 10.019, 13.638], [0.84, 8.941, 5.132], [6.491, 8.308, 9.744], [2.282, 10.218, 13.363], [8.212, 0.249, 12.906], [0.692, 0.072, 13.556], [6.382, 10.398, 5.585], [2.355, 1.893, 7.847], [2.469, 7.215, 10.391], [3.999, 2.197, 9.849], [6.717, 2.712, 11.664], [8.192, 1.866, 5.791], [4.691, 1.012, 10.728], [2.261, 3.598, 5.863], [1.412, 7.437, 9.23], [8.988, 4.465, 5.636], [0.819, 4.552, 10.534], [7.071, 5.433, 11.464], [4.201, 2.459, 23.216], [6.862, 7.544, 20.049], [2.912, 4.212, 23.586], [4.664, 7.113, 14.663], [1.536, 4.211, 22.116], [0.414, 9.462, 21.82], [8.193, 5.954, 21.626], [8.188, 9.456, 21.625], [0.616, 1.538, 14.279], [4.198, 9.459, 23.217], [6.523, 6.715, 15.085], [5.667, 5.96, 21.819], [5.352, 7.709, 23.638], [6.574, 4.548, 19.906], [2.94, 9.46, 21.634], [5.904, 2.562, 18.726], [4.903, 8.749, 15.915], [9.31, 1.532, 17.694], [0.816, 0.871, 17.38], [8.158, 7.708, 23.578], [7.82, 8.829, 17.389], [1.657, 0.884, 19.931], [1.535, 7.712, 22.118], [8.103, 4.248, 14.916], [2.907, 0.71, 23.588], [4.769, 5.787, 19.724], [9.647, 10.409, 19.106], [4.204, 5.959, 23.214], [0.695, 5.585, 17.31], [6.787, 4.211, 22.111], [6.598, 0.262, 19.98], [10.598, 7.712, 23.642], [5.354, 4.21, 23.639], [2.91, 7.712, 23.59], [4.232, 1.259, 19.313], [7.835, 2.499, 18.51], [9.446, 9.459, 23.209], [2.943, 5.963, 21.633], [0.416, 2.462, 21.82], [5.662, 9.462, 21.821], [2.547, 2.917, 17.725], [9.448, 2.461, 23.21], [9.359, 8.718, 15.889], [3.429, 4.733, 16.661], [5.35, 0.711, 23.641], [4.7, 9.804, 19.867], [8.156, 0.712, 23.574], [10.596, 0.71, 23.638], [6.562, 5.018, 16.015], [5.302, 3.734, 17.189], [8.159, 4.213, 23.587], [4.251, 7.786, 19.799], [6.779, 0.711, 22.109], [8.19, 2.468, 21.626], [8.083, 9.078, 19.405], [0.419, 5.962, 21.825], [10.601, 4.209, 23.64], [2.949, 9.573, 18.293], [1.533, 0.711, 22.116], [9.448, 5.958, 23.212], [9.331, 7.489, 19.269], [5.424, 6.275, 17.837], [6.782, 7.711, 22.108], [1.318, 7.999, 19.839], [0.897, 5.99, 19.23], [4.037, 8.328, 13.197], [4.681, 5.04, 15.073], [2.942, 2.457, 21.634], [8.168, 5.824, 19.38], [5.664, 2.462, 21.821], [4.021, 7.83, 17.661], [1.659, 4.141, 20.024], [3.224, 6.796, 16.077], [9.478, 6.821, 15.604], [9.798, 4.872, 19.569], [1.544, 2.085, 15.944], [9.284, 4.053, 13.218], [4.26, 3.754, 19.673], [2.994, 1.032, 15.749], [2.689, 2.568, 19.557], [2.249, 3.767, 15.434], [10.484, 9.486, 14.482], [5.536, 9.251, 18.165], [0.181, 3.959, 11.907], [10.536, 4.688, 14.466], [2.994, 5.918, 18.513], [4.013, 0.161, 14.539], [1.036, 9.66, 18.745], [5.945, 0.315, 14.592], [9.778, 5.038, 16.197], [8.359, 0.468, 16.392], [5.811, 1.077, 17.194], [3.806, 0.678, 17.364], [10.163, 3.069, 16.639], [0.392, 8.76, 17.29], [6.466, 10.011, 16.462]]}, "run_times": ["melt and quench of 2 cells with the learned potential PET-MAD, 64 runs (168 atoms): 2,199 to 11,601 s each on 4 vCPUs (AMD EPYC, Intel Xeon).", "r²SCAN relaxation, 127 runs (168 atoms): 124 to 690 s each on 16 vCPUs (AMD EPYC, Intel Xeon).", "HSE06 single point, 4 runs (168 atoms): 436 to 1,161 s each on 16 vCPUs (AMD EPYC, Intel Xeon)."]}